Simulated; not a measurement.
{"formula": "La4Zn3Ge", "space_group": "P4/mmm", "property": "optical response and colour of a metal", "method": {"name": "r²SCAN", "program": "dft", "known_error": "In our tests on 21 metals, its reflectance near 633 nm missed the measured one by 4 percentage points in the median, but by 19 to 28 in copper, TiN and AuAl₂, and in an earlier test by 38 in VN."}, "notes": ["The spectrum is that of independent particles, without local fields or spin–orbit coupling. The free electrons' damping isn't calculated, but taken as 0.1 eV. The transitions between bands are smeared by 0.1 eV, and their lifetimes, which would smooth peaks and dips, are left out.", "A reflectance is a flat surface's at normal incidence, and the colour is that of its mirror reflection in daylight. They and ε are means over polarisations. The film is free-standing and has that mean ε, and the sunlight is AM1.5G. The sphere is far smaller than the wavelength, and a value for a range is a mean over photon energy.", "r²SCAN misplaces the f levels of La, so the transitions from or to them are unreliable.", "The lowest plasmon is taken as the first energy at which ε₁ rises through zero with an ε₂ under 2, or under 5 if that zero is sharp. The strongest peak of energy loss can lie far higher. Over 8 eV ε₁ often grazes zero, so the plasmon can be many eV wide, and another zero could have counted. Its energy hasn't been tested against measurement."], "values": {"unscreened_plasma_energy_of_free_electrons_eV": 2.67, "least_unscreened_plasma_energy_over_polarisations_eV": 2.41, "polarisation_of_plasmon_and_onset": "across c", "lowest_plasmon_eV": 12.0, "interband_onset_eV": null, "reflectance_percent": {"450 nm": 56, "550 nm": 59, "633 nm": 58, "650 nm": 58}, "permittivity_at_633_nm": {"ε1": -3.2, "ε2": 22}, "interband_ε2": {"0.5 eV": 79, "0.75 eV": 47, "1 eV": 34, "1.25 eV": 32, "1.5 eV": 26, "2 eV": 22, "3 eV": 11, "5 eV": 6.4}, "plasmonic_quality_−ε1/ε2_at_633_nm": 0.14, "colour_CIELAB": {"L*": 81, "a*": -3, "b*": 3, "C*": 4}, "sunlight_absorbed_by_an_opaque_piece_percent": 40, "daylight_through_a_10_nm_film_percent": 22, "width_of_hyperbolic_range_eV": 0.0, "absorption_of_a_small_sphere_in_water_um2_per_um3": {"400 to 700 nm": 18, "700 to 1350 nm": 5.2}, "mean_interband_ε2_from_800_to_2500_nm": 41}, "structure": {"cell": {"a": 3.841, "c": 14.441}, "sites": [["La", "2g", 0, 0, 0.1251], ["La", "2g", 0, 0, 0.3883], ["Zn", "1c", 0.5, 0.5, 0], ["Zn", "2h", 0.5, 0.5, 0.2485], ["Ge", "1d", 0.5, 0.5, 0.5]], "relaxed_in": "r²SCAN", "starting_structure": "a calculated one from the Alexandria database"}, "ground_state": {"method": "r²SCAN", "program": "dft", "energy_above_hull_meV_per_atom": 90, "magnetic_order": "none"}, "notes_on_the_results": {"notes": ["The free electrons' plasma energy is 2.67 eV (2.8 across c and 2.4 along c). The plasmon is given for light polarised across c, where the crystal conducts best. With the transitions between bands, the lowest plasmon lies at 12.00 eV, where that polarisation's ε₁ rises through zero and ε₂, with the free electrons' part, is 0.39.", "For light polarised across c, the ε₂ of the transitions between bands is already over 1 at 0.3 eV, the lowest energy that is looked at, so no onset is given. A clear window, in which it stays under 1 just above the plasmon, is looked for only where the plasmon lies under 5 eV.", "The absorption of a small sphere of it in water has no strong, clear peak between 0.5 and 5 eV, but rises to 77 μm² per μm³ by 5 eV. The sphere's plasmon needs ε₁ near −3.5 and a small ε₂.", "From 0.95 eV to 1.36 eV, ε₁ is negative for one polarisation and positive for another, and that is the widest of several such stretches. But to count as hyperbolic it has to be larger in size than ε₂ in both, and no such range is 0.05 eV wide. Within that stretch it comes nearest at 1.25 eV, where ε is −5.7 + 31i across c and 6.9 + 36i along c."]}, "run_times": {"this_property": ["r²SCAN single point with independent-particle optics (8 atoms, 256 k-points, 128-point k-mesh for the optics, 157 bands, k·p interpolation between the k-points): 2.3 min on 4 vCPUs (Intel Xeon)."]}}